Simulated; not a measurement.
{"formula": "KLaS2", "space_group": "R-3m", "property": "band gap", "method": {"name": "HSE06, without phonons or spin–orbit coupling, but for the values that name the coupling", "program": "dft", "known_error": "In our tests on 150 semiconductors to which it gave 1 to 4 eV, HSE06 missed the measured gap by 0.3 eV on average, and was up to about 1 eV too narrow in ionic ones."}, "notes": ["Coordinates of k are in the reciprocal axes of the conventional cell."], "structure": {"cell": {"a": 4.273, "c": 21.747}, "sites": [["K", "3a", 0, 0, 0], ["La", "3b", 0, 0, 0.5], ["S", "6c", 0, 0, 0.2374]], "relaxed_in": "r²SCAN+rVV10", "starting_structure": "a measured one from the Crystallography Open Database"}, "values": {"band_gap_eV": 3.48, "gap_type": "indirect", "valence_top_at": "Γ", "conduction_bottom_at": "zone-boundary point k = (0, 0.5, 1)", "least_direct_gap_eV": 3.78, "least_direct_gap_at": "zone-boundary point k = (0, 0.5, 1)", "band_gap_with_spin_orbit_eV": 3.44}, "measured": ["The measured optical gap is 3.82 eV, at room temperature, from the photoluminescence excitation spectrum, on a lightly Eu-doped single crystal, taken here to be of the form with space group R-3m (Jarý et al., Materials, 2015).", "A measured optical gap includes the effect of vibrations, which usually narrow it, by as much as 1 eV in the widest gaps. The exciton's binding lowers it too, and only some calculations include that. It can lie above a calculated one where the gap is indirect or forbidden, or where it is read from a Tauc plot, which depends on the kind of transition that is assumed.", "Measured on KLaS2 (R-3m): band gap 3.82 eV (doped, band edge in photoluminescence excitation)."], "ground_state": {"method": "r²SCAN+rVV10", "program": "dft", "energy_above_hull_meV_per_atom": 0, "band_gap_eV": 2.94, "magnetic_order": "none"}, "notes_on_the_results": {"notes": ["The gap with spin–orbit coupling is HSE06's, less the 0.04 eV that the coupling takes from the gap in r²SCAN on this structure."]}, "run_times": {"this_property": ["HSE06 single point with band energies (4 atoms, 108 k-points, bands at 3 k-points): 10 s on 16 vCPUs (Intel Xeon).", "r²SCAN single point, 2 runs (4 atoms): 4 s (108 k-points) and 5 s (392 k-points) on 4 vCPUs (AMD EPYC).", "r²SCAN single point with band energies, 2 runs (4 atoms, 108 k-points): 5 s (bands at 68 k-points) and 6 s (bands at 8 k-points) on 4 vCPUs (AMD EPYC).", "r²SCAN+SOC single point with band energies (4 atoms, 108 k-points, with a search for the band edges over many further k-points): 5 s on 16 vCPUs (AMD EPYC).", "Together these used 5.3 vCPU-minutes.", "Of these, the runs added for a study of the band edges with spin–orbit coupling (methods run: r²SCAN, r²SCAN+SOC) used 2.7 vCPU-minutes.", "A calculation may also rest on runs that weren't added for it."]}}